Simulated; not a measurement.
{"material": "amorphous SiO₂/largely crystalline HfO₂ with an oxide layer of 75% Yb and 25% Ba", "family": "dipole layers between amorphous silica and largely crystalline hafnia", "design": {"dopant": "Ba", "codopant": "Yb", "share": 75}, "added_cations_1e14_per_cm2": {"Ba": 1.81, "Yb": 5.44}, "method": "Learned potentials made this structure. NEP89 quenched the two films, and PET-MAD relaxed them, and then, with every mass set to 25 u, melted the middle of the stack at 5000 K, held it at 3200 K for 4.5 ps, cooled it to 1400 K in 9 ps and then to 100 K, and relaxed it. r²SCAN in VASP at 420 eV (PAW, Γ point, dipole correction) then relaxed it for up to 12 steps, towards 0.12 eV/Å. Atoms tagged 0 stayed where the potentials put them, and those tagged 2 moved as one body. A threshold shift is the vacuum step of a blank, which is the same stack with a layer of HfO₂, less this stack's. The learned potential is poor for open 4f shells, so it melted Lu in place of Yb, and only the DFT relaxation tells the two apart. There Yb is trivalent, with its 4f electrons held in the core, so their levels are left out of the gap. Our DFT code has no PAW file of Eu, Gd or Yb with 4f in the core, so VASP calculated these cells. The undoped ones are our DFT code's.", "check_against_measurements": "This method missed its check: for six elements, differences between mean shifts were 0.32 V off, where 0.25 was allowed and predicting no change gives 0.44. That supports a large change's direction, and not its size. The other quantities are unchecked. No measured shift was compared for Ba. No measured shift was compared for Yb.", "limits": "There is no silicon channel, gate metal or fixed charge, and the layer was put at the interface by hand. The potentials have no explicit long-range electrostatics. PET-MAD's energies favour large dipoles more than r²SCAN's do, so it probably exaggerates differences between layers. The slab's free faces can set its gap. The melt's height is fixed by an assumed volume for each oxide, which the added thickness mostly repeats.", "note": "This is one small glass. Its step scatters from glass to glass by 0.6 to 1.2 V, depending on the layer, so only the mean of many is a prediction. A state's shares are of its weight inside VASP's PAW spheres, and another division would give other shares.", "zero_of_the_shifts": "The blank only adds HfO₂ to HfO₂, which should shift nothing, yet its vacuum step lies 0.26 ± 0.05 V from that of the stack with no layer, for an unknown cause. So the zero of these shifts is unsure by about that much, and those from the blank were mostly more negative than the measured ones.", "threshold_shift_of_all_cells_V": {"mean": -0.688, "standard_error": 0.084, "cells": 128, "mean_from_the_stack_with_no_layer": -0.423}, "r2SCAN": {"vacuum_step_hafnia_less_silica_eV": -0.451, "slab_gap_eV": 4.14, "highest_filled_state_shares": {"O": 0.93, "Si": 0.0, "Hf": 0.07, "Ba": 0.0, "Yb": 0.0}, "lowest_empty_state_shares": {"O": 0.21, "Si": 0.01, "Hf": 0.42, "Ba": 0.0, "Yb": 0.36}, "threshold_shift_V": -1.011, "largest_force_left_eV_per_angstrom": 0.094, "dopants": {"Ba": {"effective_coordination_number": 5.39, "oxygen_bond_angstrom": 2.769, "share_of_its_oxygens_on_Si": 0.71, "share_of_its_oxygens_on_Hf": 0.43}, "Yb": {"effective_coordination_number": 5.78, "oxygen_bond_angstrom": 2.234, "share_of_its_oxygens_on_Si": 0.22, "share_of_its_oxygens_on_Hf": 0.81}}, "Si_O_Si_bridges": 44, "oxygens_on_one_Si": 8, "O_O_bonds": 0}, "structure_from_the_learned_potentials": {"cell_angstrom": [10.5, 10.5, 29.0], "elements": "O Si O O O O O O O O O O O Si Si Si O O Si Si O O O O Si Si O Si Si O Si O Si O O O O Si O Si Si O O O Si O O O O O Si O O O O O O O Si O Si O Si O O Si Si Si Si O O O Hf O O Hf Hf O O O O O O O O O O O O Hf O O O Hf O Hf O O O O O O Hf O Hf O O Hf Hf Hf O O Hf O O O Hf Hf O O O O Hf O Hf Hf O Hf O Hf O Hf O O Hf Hf O O O Hf O O O Hf O Ba Yb O Yb O O O O Yb Yb Yb O O Ba O Yb O O", "tags": "0110011100010000110011011111000110010011100000101001011000011110001100111112112222211121222111121121222111221121222211221121212211222112221112121111111111111111111", "positions_angstrom": [[9.02, 7.674, 6.038], [10.258, 9.664, 13.721], [3.314, 7.535, 10.434], [6.569, 7.898, 8.647], [5.704, 0.952, 7.689], [3.142, 8.595, 12.648], [9.79, 8.576, 12.543], [2.46, 1.806, 9.789], [7.184, 9.766, 6.1], [5.627, 4.313, 5.472], [6.888, 3.154, 7.356], [1.11, 3.438, 11.572], [9.786, 10.264, 5.997], [10.114, 6.482, 6.376], [3.222, 9.884, 6.318], [6.782, 3.162, 5.728], [5.954, 1.246, 12.017], [2.161, 6.505, 14.017], [4.653, 4.762, 6.737], [9.652, 3.538, 6.012], [5.629, 5.841, 10.315], [0.652, 7.87, 10.334], [3.261, 10.345, 7.87], [6.063, 2.641, 9.756], [4.71, 4.955, 11.338], [1.923, 6.992, 9.849], [2.214, 9.866, 10.21], [9.928, 7.558, 11.318], [9.175, 4.836, 8.634], [6.327, 1.685, 5.237], [5.993, 0.391, 6.165], [7.222, 9.902, 10.406], [3.312, 9.021, 11.09], [0.166, 2.249, 5.871], [3.303, 5.57, 6.313], [10.086, 5.995, 11.888], [5.41, 5.811, 7.703], [2.508, 6.942, 6.73], [4.713, 9.769, 10.872], [6.588, 2.624, 11.328], [7.793, 8.752, 9.392], [2.224, 7.022, 8.322], [3.272, 8.268, 6.237], [9.987, 6.098, 7.968], [8.67, 9.215, 6.528], [1.891, 0.118, 5.696], [8.559, 7.703, 10.422], [4.352, 3.371, 7.574], [8.043, 2.725, 11.945], [10.084, 5.055, 5.565], [0.534, 0.724, 6.4], [9.747, 4.287, 10.011], [1.067, 7.062, 6.018], [3.066, 2.135, 12.576], [5.725, 3.859, 12.1], [8.748, 9.251, 8.15], [8.274, 3.358, 5.156], [9.363, 3.619, 7.595], [5.638, 2.512, 8.162], [3.602, 3.972, 10.712], [6.103, 10.14, 11.605], [4.282, 6.0, 12.478], [0.37, 4.775, 11.037], [4.597, 10.316, 5.597], [0.81, 0.624, 8.029], [6.348, 6.304, 8.903], [2.568, 2.76, 11.136], [3.468, 7.139, 13.431], [2.168, 0.381, 8.919], [7.698, 5.417, 8.898], [6.32, 9.333, 12.975], [1.59, 5.502, 10.286], [9.152, 7.218, 19.621], [7.599, 8.596, 20.07], [1.061, 0.045, 13.342], [1.988, 0.744, 23.411], [7.748, 1.954, 17.346], [0.1, 8.642, 20.23], [3.737, 7.143, 23.843], [3.737, 9.95, 23.784], [7.236, 9.952, 23.791], [7.239, 1.894, 23.842], [3.738, 4.701, 23.789], [5.303, 6.683, 18.87], [2.371, 0.945, 18.695], [1.872, 3.6, 17.787], [8.977, 4.747, 21.835], [2.16, 8.903, 17.735], [8.986, 7.469, 22.028], [8.986, 0.747, 23.414], [5.486, 9.995, 21.83], [0.006, 10.451, 18.431], [10.284, 5.593, 19.14], [5.672, 4.846, 19.678], [10.451, 8.715, 15.045], [1.988, 5.995, 23.416], [7.078, 3.398, 20.193], [4.786, 8.92, 16.995], [8.976, 9.996, 21.829], [7.446, 0.117, 18.054], [7.235, 4.703, 23.797], [5.486, 4.747, 21.834], [5.488, 0.746, 23.415], [2.298, 6.433, 19.372], [3.543, 7.46, 18.283], [3.788, 3.976, 20.094], [3.737, 1.891, 23.841], [0.238, 3.332, 22.316], [1.678, 1.748, 14.218], [6.898, 4.697, 16.141], [1.985, 4.743, 21.833], [6.876, 6.582, 16.344], [3.739, 8.581, 22.312], [1.988, 2.216, 22.024], [5.488, 7.468, 22.03], [1.985, 9.992, 21.828], [3.691, 4.219, 16.646], [0.63, 1.78, 17.817], [0.235, 9.951, 23.781], [0.238, 7.143, 23.841], [8.161, 3.977, 17.6], [9.416, 1.57, 16.433], [0.238, 8.58, 22.311], [0.324, 3.353, 20.226], [7.237, 3.337, 22.318], [1.793, 9.704, 19.599], [7.239, 7.145, 23.844], [3.738, 3.332, 22.315], [5.368, 4.001, 17.772], [5.551, 9.262, 14.966], [0.239, 1.892, 23.84], [8.986, 5.997, 23.419], [5.49, 2.219, 22.029], [9.001, 8.062, 17.842], [8.933, 4.081, 19.57], [5.488, 5.996, 23.419], [8.988, 2.22, 22.027], [0.236, 4.701, 23.786], [3.492, 8.755, 20.018], [1.877, 4.594, 19.665], [3.12, 6.054, 16.808], [1.987, 7.466, 22.026], [5.12, 4.391, 15.141], [7.237, 8.586, 22.315], [3.174, 2.772, 15.299], [7.104, 6.531, 13.314], [6.743, 8.155, 17.825], [9.163, 2.068, 18.935], [4.953, 2.436, 14.164], [1.449, 0.946, 16.135], [4.456, 0.426, 15.028], [6.859, 2.283, 15.508], [7.667, 5.818, 19.607], [9.242, 9.785, 16.404], [8.79, 10.437, 19.717], [3.246, 0.034, 16.902], [0.232, 2.953, 14.25], [4.708, 7.548, 14.416], [0.527, 6.285, 15.792], [7.283, 9.177, 15.816], [8.716, 2.442, 14.045], [8.123, 4.58, 14.585], [9.083, 0.21, 14.123]]}, "structure_after_r2SCAN": {"cell_angstrom": [10.5, 10.5, 29.0], "elements": "O Si O O O O O O O O O O O Si Si Si O O Si Si O O O O Si Si O Si Si O Si O Si O O O O Si O Si Si O O O Si O O O O O Si O O O O O O O Si O Si O Si O O Si Si Si Si O O O Hf O O Hf Hf O O O O O O O O O O O O Hf O O O Hf O Hf O O O O O O Hf O Hf O O Hf Hf Hf O O Hf O O O Hf Hf O O O O Hf O Hf Hf O Hf O Hf O Hf O O Hf Hf O O O Hf O O O Hf O Ba Yb O Yb O O O O Yb Yb Yb O O Ba O Yb O O", "tags": "0110011100010000110011011111000110010011100000101001011000011110001100111112112222211121222111121121222111221121222211221121212211222112221112121111111111111111111", "positions_angstrom": [[9.02, 7.674, 6.038], [10.248, 9.766, 13.506], [3.334, 7.648, 10.371], [6.569, 7.898, 8.647], [5.704, 0.952, 7.689], [3.118, 8.639, 12.606], [9.76, 8.658, 12.38], [2.504, 1.829, 9.687], [7.184, 9.766, 6.1], [5.627, 4.313, 5.472], [6.888, 3.154, 7.356], [1.158, 3.44, 11.493], [9.786, 10.264, 5.997], [10.114, 6.482, 6.376], [3.222, 9.884, 6.318], [6.782, 3.162, 5.728], [6.006, 1.276, 11.979], [2.011, 6.517, 13.806], [4.653, 4.762, 6.737], [9.652, 3.538, 6.012], [5.649, 5.877, 10.314], [0.628, 7.881, 10.234], [3.261, 10.345, 7.87], [6.048, 2.641, 9.729], [4.706, 4.957, 11.278], [1.948, 7.035, 9.849], [2.129, 9.916, 10.224], [9.921, 7.575, 11.231], [9.175, 4.836, 8.634], [6.327, 1.685, 5.237], [5.993, 0.391, 6.165], [7.184, 9.949, 10.312], [3.278, 9.112, 11.068], [0.166, 2.249, 5.871], [3.303, 5.57, 6.313], [10.074, 6.035, 11.844], [5.41, 5.811, 7.703], [2.508, 6.942, 6.73], [4.626, 9.941, 10.791], [6.608, 2.658, 11.27], [7.776, 8.764, 9.368], [2.224, 7.022, 8.322], [3.272, 8.268, 6.237], [9.987, 6.098, 7.968], [8.67, 9.215, 6.528], [1.891, 0.118, 5.696], [8.522, 7.699, 10.379], [4.352, 3.371, 7.574], [8.083, 2.782, 11.794], [10.084, 5.055, 5.565], [0.534, 0.724, 6.4], [9.806, 4.321, 9.989], [1.067, 7.062, 6.018], [3.113, 2.165, 12.429], [5.701, 3.851, 12.037], [8.748, 9.251, 8.15], [8.274, 3.358, 5.156], [9.363, 3.619, 7.595], [5.638, 2.512, 8.162], [3.642, 3.988, 10.555], [6.06, 10.194, 11.491], [4.156, 5.988, 12.353], [0.404, 4.812, 11.044], [4.597, 10.316, 5.597], [0.81, 0.624, 8.029], [6.348, 6.304, 8.903], [2.611, 2.794, 11.006], [3.374, 7.11, 13.313], [2.168, 0.381, 8.919], [7.698, 5.417, 8.898], [6.228, 9.28, 12.784], [1.65, 5.564, 10.364], [8.984, 7.245, 19.241], [7.416, 8.616, 19.662], [1.021, 0.162, 13.076], [1.814, 0.756, 22.956], [7.541, 2.033, 17.092], [-0.067, 8.673, 19.796], [3.563, 7.154, 23.388], [3.563, 9.962, 23.328], [7.062, 9.963, 23.336], [7.065, 1.905, 23.386], [3.564, 4.712, 23.334], [5.136, 6.722, 18.502], [2.185, 1.008, 18.344], [1.683, 3.674, 17.395], [8.804, 4.759, 21.38], [2.038, 8.978, 17.326], [8.812, 7.48, 21.572], [8.813, 0.758, 22.958], [5.312, 10.007, 21.375], [-0.14, 10.518, 18.051], [10.118, 5.646, 18.772], [5.522, 4.903, 19.282], [10.435, 8.836, 14.837], [1.814, 6.006, 22.96], [6.915, 3.427, 19.754], [4.655, 8.993, 16.708], [8.803, 10.007, 21.374], [7.301, 0.144, 17.648], [7.062, 4.714, 23.342], [5.313, 4.758, 21.379], [5.315, 0.757, 22.96], [2.058, 6.511, 18.862], [3.416, 7.532, 17.898], [3.613, 4.062, 19.624], [3.563, 1.902, 23.386], [0.064, 3.343, 21.86], [1.586, 1.867, 13.976], [6.748, 4.72, 15.81], [1.811, 4.754, 21.378], [6.756, 6.59, 16.054], [3.566, 8.592, 21.857], [1.814, 2.228, 21.569], [5.314, 7.479, 21.575], [1.811, 10.003, 21.373], [3.585, 4.235, 16.355], [0.438, 1.879, 17.498], [0.061, 9.962, 23.326], [0.064, 7.154, 23.386], [8.06, 4.038, 17.236], [9.218, 1.682, 16.137], [0.064, 8.591, 21.856], [0.177, 3.372, 19.76], [7.064, 3.348, 21.863], [1.618, 9.737, 19.173], [7.065, 7.156, 23.389], [3.564, 3.343, 21.86], [5.29, 3.977, 17.424], [5.396, 9.247, 14.735], [0.065, 1.903, 23.385], [8.812, 6.009, 22.963], [5.316, 2.23, 21.574], [8.864, 8.132, 17.491], [8.772, 4.129, 19.175], [5.315, 6.008, 22.964], [8.814, 2.231, 21.572], [0.062, 4.713, 23.331], [3.314, 8.772, 19.619], [1.702, 4.676, 19.243], [3.068, 6.085, 16.468], [1.814, 7.477, 21.571], [4.955, 4.41, 14.853], [7.063, 8.597, 21.86], [3.108, 2.679, 15.143], [7.177, 6.733, 13.189], [6.606, 8.183, 17.502], [8.966, 2.082, 18.612], [4.883, 2.424, 13.942], [1.249, 1.021, 15.818], [4.37, 0.436, 14.737], [6.729, 2.351, 15.242], [7.499, 5.864, 19.214], [9.081, 9.891, 16.073], [8.643, 10.445, 19.305], [3.086, 0.167, 16.545], [0.164, 3.09, 14.056], [4.622, 7.491, 14.286], [0.467, 6.443, 15.748], [7.17, 9.133, 15.464], [8.662, 2.522, 13.916], [7.999, 4.619, 14.301], [9.036, 0.282, 13.883]]}, "run_times": ["melt and quench of 2 cells with the learned potential PET-MAD, 64 runs (163 atoms): 3,443 to 9,035 s each on 4 vCPUs (AMD EPYC, Intel Xeon).", "r²SCAN relaxation in VASP, 128 runs (163 atoms): 1,469 to 5,126 s each on 16 vCPUs (AMD EPYC, Intel Xeon).", "HSE06 single point in VASP, 4 runs (163 atoms): 1,320 to 2,649 s each on 16 vCPUs (AMD EPYC, Intel Xeon)."]}